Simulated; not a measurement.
{"formula": "Sr2TiO4", "space_group": "I4/mmm", "property": "point defect", "of": {"defect": "Ti on Sr's site"}, "method": {"name": "r²SCAN supercell at one k-point, searched from several starting structures in PBEsol, relaxed in VASP, given its energies by single points in our DFT code, corrected for its size, and set against HSE06's band edges", "program": "VASP 6.6.1 for the supercells' structures, with our DFT code for their energies, our DFT code for the band edges and the permittivity, and pydefect 0.10.1 for the correction", "known_error": "This sort of defect wasn't checked systematically, but donors' levels deeper than 0.1 eV were 0.4 eV from measured ones on average, and anion vacancies' 0.6 eV; formation energies were 0.5 eV off for Schottky and Frenkel pairs, nearly all in halides, and a like calculation of neutral oxygen vacancies was 0.8 eV off. All those tests but the oxygen vacancies' had VASP's energies for the supercells, and not our DFT code's. The cells weren't relaxed again in our DFT code, which would usually change the energies only slightly."}, "notes": ["Charges from +2 to 0 were calculated, in a supercell of 63 atoms whose images lie 10.4 Å apart. There, at one mean-value k-point, away from Γ, VASP relaxed ten defect structures with PBEsol, and then, with r²SCAN, the best at each charge that the defect held. A relaxation stops, often at its first step in the second functional, once it is predicted to gain under 4 meV more in the first or 8 meV in the second, and that gain is counted. One that runs out of steps may have up to 50 meV left. The size correction (after Kumagai and Oba) uses a static permittivity of 19 to 80 by axis.", "Where Ti has a partly filled d or f shell, its levels are less sure, since r²SCAN misplaces such a shell.", "Places off the site weren't searched at a charge of +2, and so small an ion may lie lower at one. Only the nearest neighbours are listed, so longer bonds may be left out. In such a compound of Ti, HSE06's gap may be too wide as well as too narrow, and the levels' depths err with it. The edges' error also passes into the formation energies of charged states, and of those with a shallow or localised carrier.", "The remaining notes are on the crystal's structure and ground state.", "The gap in r²SCAN is typically 20 to 30% too narrow, by our tests."], "caution": "Some of these results are doubtful; see the notes after them.", "values": {"host_band_gap_eV": 3.52, "stable_charges": [2, 1, 0], "further_charges_may_be_stable": true, "transition_levels": [{"charges": "+2/+1", "above_valence_band_eV": 3.5, "below_conduction_band_eV": 0.02, "kind": "electron localised at the defect"}, {"charges": "+1/0", "above_valence_band_eV": null, "below_conduction_band_eV": null}], "formation_energy_with_fermi_level_at_valence_band_top_eV": {"+2": -5.08, "+1": -1.58, "0": null}, "formation_energy_with_fermi_level_in_mid_gap_eV": -1.56, "growth_for_these_energies": {"favours_the_defect": "most", "chemical_potentials_from_elements_at_0_K_eV": {"Ti": -0.22, "Sr": -0.61}, "in_equilibrium_with": ["solid Sr₃Ti₂O₇ from the Materials Project", "solid Ti₂O from the Materials Project"]}, "opposite_growth": {"chemical_potentials_from_elements_at_0_K_eV": {"Ti": -9.32, "Sr": -4.85}, "in_equilibrium_with": ["O₂ gas at 1000 K and 1 bar", "solid SrO from the Materials Project"], "adds_to_formation_energy_eV": 4.85}, "unpaired_electrons": {"+2": 0, "+1": 1}}, "structure": {"cell": {"a": 3.889, "c": 12.584}, "sites": [["Sr", "4e", 0, 0, 0.3547], ["Ti", "2a", 0, 0, 0], ["O", "4c", 0, 0.5, 0], ["O", "4e", 0, 0, 0.1579]], "relaxed_in": "r²SCAN", "starting_structure": "a measured one from the Crystallography Open Database"}, "ground_state": {"method": "r²SCAN", "program": "our DFT code", "energy_above_hull_meV_per_atom": 0, "magnetic_order": "none"}, "notes_on_the_results": {"notes": ["Aligned by the mean electrostatic potential, HSE06's valence-band top lies 0.70 eV below r²SCAN's, and its conduction-band bottom 0.41 eV above r²SCAN's, whose gap is 2.41 eV with the supercell's settings. Unless it is said below, a deep level stays put while those edges move, so its depth changes by that edge's shift.", "The formation energies and levels are from single points in our DFT code with r²SCAN, at the same k-point, on the structures that VASP relaxed: the perfect cell's and the defect's at charges of +2, +1 and 0, and also as the trapped electron distorts it. The elements' energies are our DFT code's too, as the chemical potentials are. The structures, the spins, the orbitals that decide which states count and the band masses are VASP's. So are r²SCAN's own gap and band edges above.", "At the level (+2/+1) the electron is localised on a single Ti (one with 4 O neighbours). Its energy is taken from the orbital that it fills, in the distorted cell with that orbital empty, since r²SCAN would spread it out, and moves with the conduction-band bottom from r²SCAN to HSE06. The level (+1/0) isn't given: a further electron may well be held like the one before it, but this method can't show how deeply. It isn't known whether the defect can turn negative.", "At a charge of +2, it has 4 O at 1.81 to 1.97 Å, where Sr had 9 O at 2.48 to 2.75 Å (of which 5 O are now 3.04 to 3.36 Å away), and lies 0.6 Å off the site, and 2 O atoms have moved 0.8 Å towards the defect's site. At a charge of +1 the defect has the localised electron. 86% of its orbital is on one Ti. The Ti's 4 bonds to O, of 1.81 to 1.97 Å, lengthen by between 0.08 and 0.15 Å.", "These further numbers aren't settled. A state at a charge of 0 isn't counted, since this method can't put a further, loosely held electron on the same footing as the trapped first one. If it is counted, then by r²SCAN's own states, at +2, +1 and 0, without the trapped one, (+1/0) lies 1.33 eV inside the conduction band. A carrier in a wide orbital is counted from its band edge there, and moves with it from r²SCAN to HSE06. The energy of so spread an electron depends on the cell. At its one k-point, the perfect crystal's lowest empty level lies 0.45 eV above the conduction-band bottom. The distortion that traps the electron costs 1.10 eV, so that its light would peak at 2.40 eV.", "These numbers aren't settled, and are only for information. With the Fermi level at the valence-band top, the formation energy came out at 1.93 eV or less at a charge of 0. A bound isn't a run's energy, but that of the next charge with a weakly bound carrier added.", "O₂ is taken as no richer than at 1000 K and 1 bar, and all else is at 0 K. With the Fermi level less than 2.54 eV above the valence-band top its energy is below zero, so it would form until it had pushed the Fermi level back.", "The remaining notes are on the crystal's structure and ground state.", "Learned potentials relaxed some other structures of this formula and put them higher, and DFT didn't calculate them, so one may still be lower."]}, "run_times": {"this_property": ["Our DFT code, r²SCAN single point, 6 runs: from 4 s (7 atoms, 100 k-points) to 41 s (63 atoms, 1 k-point) on 4 vCPUs (Intel Xeon), summing to 2.2 min.", "Our DFT code, HSE06 single point with band energies (7 atoms, 147 k-points, bands at 4 k-points): 29 s on 16 vCPUs (AMD EPYC).", "Our DFT code, r²SCAN single point with band energies, 2 runs (7 atoms, 243 k-points): 5 s (bands at 4 k-points) and 7 s (bands at 19 k-points) on 4 vCPUs.", "Our DFT code, r²SCAN DFPT Γ-point phonons, permittivity and Born charges with their ground state (7 atoms, 147 k-points, further k-points of its own for the field's response): 22 s on 4 vCPUs (Intel Xeon 6975P-C).", "pydefect, finite-size charge corrections, 13 runs: 2 to 5 s each on 4 vCPUs (AMD EPYC), summing to 35 s.", "Its runs, timed or not, include those on the perfect crystal, and any on an element, but not those behind its hull of competing phases."]}}